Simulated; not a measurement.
{"formula": "Ca4Bi2O", "space_group": "I4/mmm", "property": "band gap under pressure", "method": {"name": "r²SCAN+rVV10, from cells of slightly less and more volume with the shape and atoms relaxed, at 0 K", "program": "dft", "known_error": "In our tests of r²SCAN on nine mostly stiff crystals without moments, the gap's dE/d ln V was on average 1.0 eV from the measured one and its dE/dP 7 meV per GPa, though a soft crystal's error per GPa can be many times that."}, "notes": ["The slopes leave out spin–orbit coupling, which can change them.", "The remaining notes are on the crystal's structure and ground state.", "Without spin–orbit coupling, the gap in r²SCAN+rVV10 of a compound of Pb, Bi or Po can be far wider than the real one, as it is in PbTe and Bi₂Te₃.", "With spin–orbit coupling a gap in r²SCAN+rVV10 is usually too narrow, so it needn't be nearer the real one than the gap without."], "values": {"gap_slope_with_pressure_meV_per_GPa": -32.1, "gap_slope_with_log_volume_eV": 1.64, "least_direct_gap_slope_with_log_volume_eV": 1.18, "hydrostatic_bulk_modulus_GPa": 51.1}, "structure": {"cell": {"a": 4.716, "c": 16.418}, "sites": [["Ca", "4c", 0, 0.5, 0], ["Ca", "4e", 0, 0, 0.1631], ["Bi", "4e", 0, 0, 0.3594], ["O", "2a", 0, 0, 0]], "relaxed_in": "r²SCAN+rVV10", "starting_structure": "a calculated one from the Materials Project"}, "ground_state": {"method": "r²SCAN+rVV10", "program": "dft", "energy_above_hull_meV_per_atom": 0, "band_gap_eV": 1.15, "band_gap_with_spin_orbit_eV": 0.63, "magnetic_order": "none"}, "notes_on_the_results": {"notes": ["With 2% less and more volume (steps of 0.02 in ln V), and the shape and atoms relaxed, the pressure changes by +1.07 and −0.98 GPa, which is a bulk modulus of 51.1 GPa. Each 1% of volume changes a by 0.31% and c by 0.37%.", "The r²SCAN+rVV10 gap changes by −34 meV when squeezed and by +32 meV when stretched, so dE/d ln V is 1.64 eV and dE/dP is −32.1 meV per GPa.", "The least direct gap changes by −24 meV when squeezed and by +23 meV when stretched, so its dE/d ln V is 1.18 eV and its dE/dP is −23.1 meV per GPa."]}, "run_times": {"this_property": ["r²SCAN+rVV10 relaxation in a fixed cell, 5 runs (7 atoms, 243 k-points): from 4 s (1 step) to 37 s (3 steps) on 16 vCPUs, summing to 74 s.", "r²SCAN+rVV10 single point with band energies, 3 runs (7 atoms, 75 k-points, bands at 31 k-points): 10 s each on 4 vCPUs (AMD EPYC), summing to 30 s.", "Together these used 22 vCPU-minutes."]}}